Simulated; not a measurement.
{"formula": "AlAs", "space_group": "F-43m", "property": "an insulator's onset of absorption, refractive index and limiting solar efficiency", "method": {"name": "an absorption spectrum, starting from the crystal as relaxed in r²SCAN", "program": "dft", "settings": {"gap": "G0W0", "wavelength": 589, "thickness": 500}, "run_in": "r²SCAN", "by_quantity": ["optical gap: r²SCAN with independent particles and G₀W₀'s gap, where absorption reaches 1 per μm; by direct transitions alone, 0.78 eV above the indirect gap", "band gap: G₀W₀ from r²SCAN", "birefringence: r²SCAN with independent particles and G₀W₀'s gap, at 589 nm; in size", "birefringence: r²SCAN with independent particles and G₀W₀'s gap, at long wavelengths; in size", "electronic permittivity: r²SCAN with independent particles and G₀W₀'s gap", "refractive index: r²SCAN with independent particles and G₀W₀'s gap, at 589 nm", "refractive index: r²SCAN with independent particles and G₀W₀'s gap, at long wavelengths"], "in_general": "Direct transitions are summed as independent particles, usually on r²SCAN's bands, and all are moved by one shift, to the chosen method's least direct gap. Excitons, local fields, phonons and spin–orbit coupling are left out. Abbe numbers are typically a quarter too high, and absorption near the edge is often only half the measured. The DFT code gives the shifted dielectric function and the gap's transitions, from few k-points, since it interpolates by k·p theory. Our own scripts work out the absorption, indices, Kane energy and a film's limiting efficiency under NREL's ASTM G173 spectrum.", "caveats": ["A shift to G₀W₀'s gap, with no excitons to draw the absorption back down, tends to make the index and its dispersion too low, most where the gap is wide."]}, "notes": ["A shift to G₀W₀'s gap, with no excitons to draw the absorption back down, tends to make the index and its dispersion too low, most where the gap is wide. Our tests of the index and the Abbe number were with HSE06's gap."], "structure": {"cell": {"a": 5.678}, "sites": [["Al", "4a", 0, 0, 0], ["As", "4c", 0.25, 0.25, 0.25]], "relaxed_in": "r²SCAN", "starting_structure": "a measured one from the Crystallography Open Database"}, "values": {"photon_energy_at_which_absorption_reaches_1_per_μm_in_eV": "3.23 (by direct transitions alone, 0.78 eV above the indirect gap)", "height_of_the_onset_of_absorption_above_the_band_gap_in_eV": 0.78, "Kane_energy_of_the_transition_across_the_least_direct_gap_in_eV": 17.84, "spread_of_the_onset_of_absorption_between_polarisations_in_eV": 0, "absorption_coefficient_at_589_nm_in_per_μm": 0, "limiting_solar_efficiency_of_a_film_500_nm_thick_in_%": 1.8, "refractive_index_at_589_nm": 2.98, "refractive_index_at_589_nm_if_that_lies_below_the_direct_gap": 2.98, "long-wave_refractive_index_by_independent_particles": 2.77, "electronic_permittivity_by_independent_particles": 7.68, "birefringence_at_589_nm": 0, "birefringence_at_589_nm_if_that_lies_below_the_direct_gap": 0, "long-wave_birefringence_by_independent_particles": 0, "Abbe_number": null, "band_gap_by_G₀W₀_to_which_the_spectrum_is_moved_in_eV": 2.45}, "notes_on_the_results": {"notes": ["Optical spectrum by independent particles, in the DFT code with r²SCAN, without excitons, local fields, phonons or spin–orbit coupling. Every transition is moved up by 0.56 eV, which makes the least direct gap the same as in G₀W₀ from r²SCAN, 3.19 eV. The band gap in G₀W₀ from r²SCAN is 2.45 eV, and without phonons nothing is absorbed between the two.", "The transition across r²SCAN's least direct gap, at Γ, is allowed: its Kane energy 2|p|²/m is 17.84 eV, as a mean over polarisations. That is summed over the 3 transitions within about 0.03 eV of the lowest.", "Averaged over polarisations, absorption reaches 1 per μm (10⁴ cm⁻¹) at 3.23 eV, which is 0.78 eV above the band gap of 2.45 eV, and 10 per μm at 4.01 eV. At 589 nm (2.10 eV) there is none.", "Up to 10 eV, the mean ε₂ has peaks of 36 at 5.3 eV and 14 at 6.4 eV.", "With the ions held, the mean permittivity is 7.68 in the static limit, for a long-wave index of 2.77. At 589 nm the refractive index is 2.98. The index rises by 0.1709 from 656 to 486 nm, for an Abbe number of 11.6, which doesn't count, since with phonons the crystal would absorb some of that light across its indirect gap.", "Sunlight (AM1.5G) offers 6.8 mA/cm² above the band gap of 2.45 eV, of which a film 500 nm thick on a mirror, with no reflection at its front, absorbs 0.9 by direct transitions. With only the radiative loss of a perfect absorber with that gap, the film's efficiency would be 1.8%."]}, "run_times": {"this_calculation": ["G₀W₀@r²SCAN quasiparticle energies with their ground state, 7 runs (2 atoms): from 2 s (2×2×2 k-mesh, 113 bands, 100 eV screening cutoff) to 2.2 min (8×8×8 k-mesh, 113 bands, 100 eV screening cutoff) on 4 vCPUs (Intel Xeon), summing to 5.6 min.", "r²SCAN single point with band energies, 2 runs (2 atoms, 6×6×6 k-mesh): 1 s (bands at 9 k-points) and 2 s (bands at 16 k-points) on 4 vCPUs (Intel Xeon).", "r²SCAN single point with independent-particle optics, 2 runs (2 atoms, 7×7×7 k-mesh): 2 s (1 k-point for the optics, 5 empty bands) and 5 s (10 empty bands) on 4 vCPUs (Intel Xeon).", "Together these used 23 vCPU-minutes."]}}